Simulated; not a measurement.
{"formula": "MgAu3Sn", "space_group": "Pmmn", "property": "Mössbauer parameters", "of": {"nucleus": "119Sn"}, "method": {"name": "r²SCAN", "program": "dft", "known_error": "In our tests its isomer shifts missed 27 measured ones by 0.12 mm/s on average, and its splittings were typically a quarter off, and too large for tin(II)."}, "notes": ["The parameters are for atoms at rest. Velocities are for the γ ray of 23.87 keV. The splitting has the sign of eQVzz, for the excited level's tabulated quadrupole moment Q of −132 mb (Stone, IAEA, INDC(NDS)-0833, 2021).", "The isomer shift is against CaSnO₃ or SnO₂, from the density at the nucleus by a straight line that is fitted to the measured shifts of 27 sites. How well it ranks similar crystals hasn't been tested.", "Spin–orbit coupling is left out, which can move the gradients at and beside Au and Sn. In our tests it moved some heavy elements' by next to nothing, and Bi's in Bi₂Se₃ by over half."], "values": {"sites": {"Sn": {"isomer_shift_mm_per_s": 2.43, "quadrupole_splitting_mm_per_s": 0.51, "Vzz_1e21_V_per_m2": -6.07, "asymmetry": 0.28, "Vzz_axis": "along c (towards a neighbouring Mg)"}}}, "structure": {"origin_choice": 2, "cell": {"a": 4.342, "b": 5.711, "c": 8.056}, "sites": [["Mg", "2a", 0.25, 0.25, 0.0598], ["Au", "2b", 0.25, 0.75, 0.1417], ["Au", "4e", 0.25, 0.5099, 0.7399], ["Sn", "2a", 0.25, 0.25, 0.4375]], "relaxed_in": "r²SCAN", "starting_structure": "a calculated one from the Alexandria database"}, "ground_state": {"method": "r²SCAN", "program": "dft", "energy_above_hull_meV_per_atom": 67, "magnetic_order": "none"}, "notes_on_the_results": {"notes": ["At Sn, a coarser mesh of k-points changes the quadrupole splitting by 0.03 mm/s.", "By Löwdin's projections, Sn's valence shell holds 1.75 s and 2.85 p electrons, of which the p orbital along the axis of Vzz holds 1.06 electrons, and the two across it 0.90 each on average. These counts move charge from anions to cations, so they compare only between sites with like neighbours, and to about 0.03 electron. In our tests an imbalance of under 0.2 electron followed the gradient poorly. In a few test crystals an s electron was worth about +3.6 mm/s of shift, and a p electron −0.4."]}, "run_times": {"this_property": ["r²SCAN single point with electric field gradients, 2 runs (10 atoms): 18 s (924 k-points) and 25 s (1,960 k-points) on 16 vCPUs.", "r²SCAN single point (10 atoms, 450 k-points): 53 s on 4 vCPUs (Intel Xeon).", "Together these used 15 vCPU-minutes."]}}